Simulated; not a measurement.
{"title": "A matched pair for the selective deposition of SiGe or Ge: GeH₄, with no inhibitor, on H-terminated Si and on SiO₂", "precursor": "GeH₄ [germane]", "series": ["Selective deposition: GeH₄ [germane], with no inhibitor, on two surfaces. The first is each member in turn, and the second is amorphous SiO₂ with 4.1 OH per nm²", "Selective deposition: each precursor, with no inhibitor, on two surfaces. The first is Si(100)-(2×1), with one H on each dimer atom, and the second is amorphous SiO₂ with 4.1 OH per nm²"], "method": "Plane-wave PAW DFT, on periodic slabs. Learned potentials quenched any glass and proposed the poses and paths, and r²SCAN+rVV10 refined the lowest, so it gives the structures, bond lengths and charges. The other functionals' energies are single points on those structures, with hybrids only where the slab has a gap. A lower pose or path may exist, and only a few sorts of first reaction were searched.", "known_errors": "Such calculations failed our test of whether they predict a measured selectivity. A kinetic rule, which we fixed beforehand, turned their energies into a call of growth on one surface, on the other, or with no selectivity. It was right for 22 of 50 published cases (44%), where always saying “no selectivity” is right for 25. Of the 25 selective cases it got 6 and had 3 backwards, and it called 9 of the other 25 selective. Where all the functionals agreed it was right for 19 of 38. On 24 further cases it got 11, as does that same guess. This tests the slabs, the energies and that rule together, and says nothing of any one energy's accuracy. The simpler comparisons of rates that are given here weren't tested themselves, and neither they nor the methods' agreement should be read as a forecast of whether or where a film grows. Each surface is one small, ideal patch, which is taken to stay as it is. A rate is that of the most reactive site that was found, however scarce, so a face with few such sites can seem as reactive as one with many. Steps, grain boundaries, dirt, later reactions, the precursor's decomposition in the gas and the growth of nuclei are left out, so a ratio of first steps' rates isn't a film's selectivity. This method's transition states missed our check against measurements: r²SCAN+rVV10 put 18 of 19, mostly of small molecules on silicon and metals, lower against the gas than experiments do, and was off by 0.38 eV on average (76% of their mean size, or 3.7 decades in a rate at 250 °C), and rev-vdW-DF2 by 0.30 eV (59%). A second check judged r²SCAN+rVV10's mean errors by pass marks that we fixed beforehand. Its measurements are mostly of small molecules, and its desorptions mostly of weakly bound ones, near 200 K. The 55 free-energy barriers to desorption from metals were 22% off, mostly too high, which passes, but is no better than guessing one value for all (rev-vdW-DF2 was 30% off, mostly too low, and misses). Without Au and Ag r²SCAN+rVV10's error is 32%, which would miss. The 31 on bare oxides and graphite were 18% off, which passes (rev-vdW-DF2 was 29% off, and misses). The 20 prefactors of desorption were 1.5 decades off, mostly too high, which only just passes, but is no better than guessing one value for all. The 16 free-energy barriers to a first reaction on metals were 26% off, mostly too low, which misses (rev-vdW-DF2 was 26% off, mostly too low, and misses). The 14 free-energy barriers to a layer's decomposition on metals were 51% off, mostly too high, which misses, and is no better than guessing one value for all (rev-vdW-DF2 was 50% off, and misses). The worst was four times too high, in a perfect layer that left its fragments no free site, and 3 more layers gave no value. The 10 chances that a precursor reacts at a collision were 4.2 decades off, too high in 8, which misses, and is no better than guessing one value for all (rev-vdW-DF2 was 4.0 decades off, too high in 8, and misses). About half of those references are our estimates from the dose that saturates a face, whereas the calculation is for its best site. The 12 chances that H₂ or CH₄ reacts at a collision with a metal were 1.6 decades off, too high in 12, which passes (rev-vdW-DF2 was 1.0 decades off, too high in 10, and passes). The 43 full layers' densities were 27% off, which misses. On metals the outcome was right for 42 of 43 molecules that react on heating, and 18 of 27 that leave whole, which misses. Another 5 of its slowest cases hadn't ended. No rate was checked for a precursor of Mo, Ru or Hf, on a native oxide, or for any precursor on a layer. Our H-terminated Si(100) is taken to keep all its H, but a dimer's loss of H₂ costs only 2.2 eV on average in r²SCAN+rVV10. So a hot face has some bare dimers, whose reactions are left out, and can outweigh those that are given. The SiO₂ slab isn't in its lowest form. The values here count from the slab as it was prepared, unless they say otherwise.", "definitions": "Energies are electronic ones, in eV, with no zero-point term. A binding energy, a top and a reaction energy count from the surface and the molecule apart, and are negative where they lie lower. A reaction's top is its highest saddle, or what stands in for one, and its products may lie higher still. Its barrier is that top above the whole molecule's bound state, as it's given. No barrier was searched between that state and the gas or a path's start, so the desorption barrier is taken as the binding's size. A reaction's values are those of the site where its path was followed, and its product may lie lower at another. A table of the fastest reaction's rates takes each method's own fastest at each temperature. A star marks what is bound to the surface, and ·H a molecule or ligand that has taken up a hydrogen.", "rates": {"about": "Rates are by transition-state theory, from each named method's energies on r²SCAN+rVV10's structures, with a value for each temperature. The spread is the range of the methods' logarithms. rev-vdW-DF2 and optB88-vdW are close kin, so their agreement shows little. Gases are ideal, with their translation, rigid rotation, symmetry number and spin. Calculated vibrations are r²SCAN+rVV10's harmonic ones, of the whole molecule and of the surface's light atoms that it engages. A small imaginary one counts as real, and any under 50 cm⁻¹ is raised to that. Estimated vibrations come from a rule of ours, which turns a gas's rigid motions into soft vibrations and is fitted to calculated ones, so their prefactors are only typical ones. On 919 calculated states, most of them outside that fit, it misses the free energy's thermal part by 12% on average (about 13-fold in a rate at 280 °C), and by far more with bulky ligands, so it's shifted to match a like calculated state where there is one. Every site is taken to cover 0.2 nm², to match the calculated one, to ignore its neighbours and to trap each molecule that strikes it while it's empty. Desorption follows from that by detailed balance. “At once” marks a constant over kT/h, about 10¹³ s⁻¹, where this theory fails and no spread is given. A reaction's rate is how fast an unreacted site is converted for good, if that were its only reaction. A product can fall back until its by-product leaves, or until a further step uses it up, which is assumed to take a second. Only the time that a site spends unreacted is counted, so a rate can exceed that step's. The rate includes the wait for a molecule, so it can't exceed the collisions, and methods that all reach that limit may still differ on the barrier. Tunnelling, other conformers and a weakly bound molecule's free gliding are left out, so the spread isn't the whole error. These are single steps on an ideal face, and not rates of growth.", "celsius": [400, 500, 600], "pressures_Pa": {"precursor": 10}}, "surfaces": {"H-terminated Si": {"is": "Si(100)-(2×1), with one H on each dimer atom", "note": "This is the flat monohydride, whereas a wafer that was last cleaned in HF is rougher and richer in H.", "slab's_band_edges_from_the_vacuum_eV": {"r²SCAN+rVV10": {"highest_filled": -5.24, "lowest_empty": -3.56}, "HSE06-D3(BJ)": {"highest_filled": -5.49, "lowest_empty": -3.37}}}, "SiO₂": {"is": "amorphous SiO₂ with 4.1 OH per nm²", "note": "This is one patch of 1.5 nm² of one glass, whose sites differ from each other and from other patches'. It has strained small rings, and hollows about 5 Å deep.", "its_form_here": "These are the values of another form of the surface, 0.02 eV below the prepared one in r²SCAN+rVV10, to which it relaxed once a molecule was taken off.", "slab's_band_edges_from_the_vacuum_eV": {"r²SCAN+rVV10": {"highest_filled": -7.92, "lowest_empty": -1.73}, "HSE06-D3(BJ)": {"highest_filled": -8.86, "lowest_empty": -1.55}}}}, "precursor_on_the_clean_surfaces": {"SiO₂": {"cell": "1.45 nm², 101 atoms before the gas, 1×1 k-points and 540 eV", "whole_molecule": {"held_by": "no bond or hydrogen bond, going by distances", "shortest_distances_Å": {"its Ge to the face's O": 3.25}, "bader_charge_of_the_bound_molecule_e": 0.02, "binding_energy_eV": {"r²SCAN+rVV10": -0.32, "rev-vdW-DF2": -0.29, "optB88-vdW": -0.42, "HSE06-D3(BJ)": -0.41, "ωB97M-V": -0.36, "spread": "0.13 eV (41%)"}, "vibrations": "calculated", "desorption": {"log10_prefactor_per_second_at_500_C": 13.8, "log10_rate_constant_per_second": {"r²SCAN+rVV10": [12.7, 12.8, 12.9], "rev-vdW-DF2": [12.9, 13.0, 13.1], "optB88-vdW": [11.9, 12.1, 12.3], "HSE06-D3(BJ)": [12.0, 12.2, 12.4], "ωB97M-V": [12.3, 12.5, 12.7], "spread": [1.0, 0.9, 0.8]}}}, "fastest_reaction_by_r²SCAN+rVV10_at_500_C": {"equation": "O–H* + GeH₄ → O–GeH₃* + H₂", "sort": "exchange of its H with the face's O–H", "lengths_at_its_top_Å": {"O–H, parting": 1.84, "Ge–H, parting": 2.18, "H–H, forming": 0.78, "Ge–O, forming": 2.75}, "barrier_eV": {"r²SCAN+rVV10": 1.7, "rev-vdW-DF2": 1.58, "optB88-vdW": 1.61, "HSE06-D3(BJ)": 1.82, "ωB97M-V": 1.8, "spread": "0.24 eV (14%)"}, "reaction_energy_with_the_by_product_in_the_gas_eV": {"r²SCAN+rVV10": -0.23, "rev-vdW-DF2": -0.19, "optB88-vdW": -0.32, "HSE06-D3(BJ)": -0.18, "ωB97M-V": -0.24, "spread": "0.14 eV (61%)"}, "desorption_barrier_of_the_by_product_eV": {"r²SCAN+rVV10": 0.06, "rev-vdW-DF2": 0.05, "optB88-vdW": 0.08, "HSE06-D3(BJ)": 0.07, "ωB97M-V": 0.07, "spread": "0.03 eV"}, "vibrations": "calculated", "log10_prefactor_per_second_at_500_C": 11.3}, "other_reactions": [{"equation": "GeH₄ → GeH₃* + H*, with the H going to the face's O, opening one of the face's Si–O bonds", "r²SCAN+rVV10": {"reaction_energy_eV": 0.47}, "notes_on_the_results": {"doubts": ["At 500 °C its product mostly falls back."]}}]}}, "comparison": {"about": "These are calculated steps on ideal slabs, and no forecast of whether or where a film grows, even where the methods agree. A rule that we built on such steps called 22 of 50 published cases of selective deposition rightly (44%), where always saying “no selectivity” gets 25. What follows comes from the same states as the rates above. The precursor's uptake is how often an empty site gains it for at least a second. Where the bound molecule stays that long, every collision is assumed to count, less any that a calculated saddle before that state turns back. Otherwise it's the collisions times the chance of its likeliest reaction that leaves its central atom there. It has a range where a product can fall back or carry that atom off, or where the whole molecule, if it ignored its neighbours, would fill most sites but leaves within a second, as the further step that uses that state up takes a second or no time. Where r²SCAN+rVV10 has a by-product leave within that second, its calculated exit is the further step, and gives no range.", "log10_of_the_precursor's_uptake_on_H-terminated Si_over_that_on_SiO₂": {"rev-vdW-DF2": [-3.4, -2.8, -2.4], "optB88-vdW": [-2.9], "HSE06-D3(BJ)": [-2.4, -2.0], "ωB97M-V": [-5.8, -4.9]}, "at_500_C": "By r²SCAN+rVV10, on H-terminated Si the precursor is taken up by reacting (GeH₄ → GeH₃* + H*, opening one of the face's Si–Si bonds), at under 10^-10 s⁻¹. On H-terminated Si every H is taken to stay, but some may leave as H₂ at this temperature, and the uptake at the freed atoms, which is left out, could be far faster and so overturn any lead of the other face's. On SiO₂ the precursor is taken up by reacting (O–H* + GeH₄ → O–GeH₃* + H₂), at about 10^-8 s⁻¹. Its calculated uptake is at least tenfold faster on SiO₂ by all 5 methods. It's under 10^-4 s⁻¹ on both by all 5 methods."}, "run_times": {"about": "Measured hours of all the calculations that this pair draws on, most of which other records share. A card is a GPU.", "programs": ["dft", "dft", "PET-MAD-S 1.6.0", "simple-dftd3 1.7"], "r²SCAN+rVV10": {"core_hours": 93.31}, "rev-vdW-DF2": {"core_hours": 4.77}, "optB88-vdW": {"core_hours": 4.56}, "HSE06-D3(BJ)": {"core_hours": 31.84, "card_hours": 0.01}, "ωB97M-V": {"core_hours": 78.55, "card_hours": 0.02}, "searches, and other runs": {"core_hours": 72.38, "card_hours": 0.09}}}